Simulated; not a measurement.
{"formula": "PdSn(BO3)2", "space_group": "P-1", "property": "spin–orbit splittings at the band edges", "method": {"name": "r²SCAN with spin–orbit coupling", "program": "dft", "known_error": "In our tests on 11 semiconductors with no atom heavier than tellurium, r²SCAN's split-off energies were typically 5% under the measured ones (in Carrier and Wei, arXiv:cond-mat/0403409), while its gaps are usually too narrow, and its spin splittings have had only one test against measurement (Sakano et al., arXiv:1205.3005)."}, "notes": ["The bands, and so the gap, were made self-consistent with spin–orbit coupling, with no atom moved.", "The crystal has an inversion, which with time reversal keeps every level twofold, so no band's spins are split.", "Coordinates of k are in the reciprocal axes of the conventional cell.", "The remaining notes are on the crystal's structure and ground state.", "In our tests on compounds of Rh, Ir, Pd, Pt or Au with oxygen or a halogen, the gap in r²SCAN was typically 30 to 50% narrower than HSE06's, which may itself be too wide."], "structure": {"cell": {"a": 4.723, "b": 4.782, "c": 5.529, "alpha": 87.88, "beta": 69.9, "gamma": 64.75}, "sites": [["Pd", "1a", 0, 0, 0], ["Sn", "1g", 0, 0.5, 0.5], ["B", "2i", 0.4534, 0.8046, 0.2671], ["O", "2i", 0.2033, 0.0855, 0.2459], ["O", "2i", 0.2438, 0.2128, 0.736], ["O", "2i", 0.4099, 0.5434, 0.2913]], "relaxed_in": "r²SCAN", "starting_structure": "a calculated one from the Alexandria database"}, "values": {"r²SCAN_gap_without_the_coupling_eV": 1.37, "r²SCAN_gap_with_the_coupling_eV": 1.35, "valence_top_at": "zone-boundary point k = (0, 0.5, 0)", "conduction_bottom_at": "near k = (0.23, 0.31, 0.52)", "valence_spin_splitting_meV": 0, "valence_spin_splitting_coefficient_α_eV_Å": 0, "conduction_spin_splitting_meV": 0, "conduction_spin_splitting_coefficient_α_eV_Å": 0}, "ground_state": {"method": "r²SCAN", "program": "dft", "energy_above_hull_meV_per_atom": 86, "magnetic_order": "none"}, "notes_on_the_results": {"notes": ["Without the coupling, neither edge is a threefold level that lies clear of the other bands, so no split-off energy is given."]}, "run_times": {"this_property": ["r²SCAN+SOC single point with band energies (10 atoms, 100 k-points, with a search for the band edges over many further k-points): 11 s on 16 vCPUs (AMD EPYC)."]}}